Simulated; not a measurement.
{"material": "amorphous Sb₆₀Te₄₀", "nominal_atomic_percent": {"Sb": 60.0, "Te": 40.0}, "how_its_cells_were_made": "A learned potential (a NEP) cooled 6 melts of about 100 atoms (starting temperature 1200 K) at 2.1 to 6.3 K/ps, under 0.3 GPa, and another, PET-MAD, annealed them. VASP, in r²SCAN+rVV10 without spin, then relaxed each glass's atoms and volume at 0 K. The melts were cooled under a load, which was chosen to bring six trial glasses near their measured densities. So fast a quench leaves more disorder than a real glass has, and the composition may really crystallise or unmix.", "cells": 6, "density": {"method": "The volume that VASP's r²SCAN+rVV10 gave after the learned potential's quench.", "known_error": "It was about 4% under the measured density in 32 chalcogenide glasses and films.", "g_per_cm3": 6.0}, "thermal_conductivity": {"method": "Calculated by the harmonic theory of Allen and Feldman, in r²SCAN+rVV10 without spin, by our plane-wave PAW DFT code. That relaxed each cell's atoms again at its volume, to 0.003 eV/Å, and found its force constants by perturbation theory, at 300 eV and Γ. They were interpolated to 4×4×4 wavevectors. The long-ranged forces of the Born charges are left out in every cell, and the levels there are smeared by 0.05 eV. A mode's diffusivity sums its couplings to the others by the heat flux, and we gave that sum's delta function a Gaussian's standard deviation of 0.27 to 0.28 meV, which is four spacings of the lower half of the modes. The modes have Bose–Einstein statistics, and the structure is frozen at every temperature. Anharmonicity, the long free paths of sound waves, any electrons' heat and a film's interfaces are left out.", "known_error": "It usually reads low, and it failed its check on changes. For about 35 chalcogenide glasses and films at room temperature, it gave a median of about 0.75 of the measured value, and 0.6 to 1.15 for eight in ten. Most bulk selenides read about 0.7, as did Ge₂Sb₂Te₅, the best-measured film, while one laboratory's films and two Te-rich glasses mostly read high. It followed the changes among bulk Ge–Ga–Se glasses, but among like tellurides it did worse than assuming none. Other temperatures are unchecked, and many such glasses soften or crystallise below 600 K.", "numerical_tests": "In tests on about ten chalcogenide cells, another k-point moved the value at 300 K by up to 4%, and the recommended 500 eV by about 1% at most. Leaving out the Born charges' forces lowered it by 2 to 6%. VASP's force constants, with our own sum, gave 7% more in one cell. Twice the atoms moved GeSe₂'s by −1 ± 3%.", "cautions": ["Some of these results are doubtful; see the notes after them."], "at_300_k_w_per_m_k": 0.167, "its_standard_error_over_the_cells": 0.007, "by_cell_at_300_k_w_per_m_k": {"1": 0.154, "2": 0.182, "3": 0.152, "4": 0.172, "5": 0.193, "6": 0.149}, "thermal_diffusivity_at_300_k_mm2_per_s": 0.141, "by_temperature_w_per_m_k": {"100 K": 0.157, "150 K": 0.163, "200 K": 0.165, "250 K": 0.166, "300 K": 0.167, "400 K": 0.168, "500 K": 0.168, "600 K": 0.168}, "notes_on_the_results": {"cautions": ["In cells 2 and 3, some interpolated modes away from Γ are imaginary, and are left out.", "In cell 2, halving or doubling the Gaussian changes the value at 300 K by 25%.", "In cell 2, halving or doubling the Gaussian changes the value at 100 K by 27%.", "Cell 1: Its response to a field was very uneven, or off by over 10% by the program's estimate, so it was run again without the field."]}}, "minimum_thermal_conductivity": {"method": "Cahill and Pohl's formula, for comparison, with the speeds of sound from Voigt's averages of VASP's r²SCAN+rVV10 elastic constants. For those a learned potential proposed how the ions follow a strain.", "known_error": "It reads high. For about 35 chalcogenides, the value at 300 K was a median 1.3 times the measured one, and 1.1 to 2.1 for eight in ten. Such cells' Young's moduli average about 14% under the measured ones, so the speeds are probably a little low.", "longitudinal_and_transverse_speeds_km_per_s": [2.29, 1.24], "at_300_k_w_per_m_k": 0.25, "at_high_temperature_w_per_m_k": 0.25}, "thermodynamics": {"method": "Our harmonic sums over the same r²SCAN+rVV10 modes of our DFT code, at constant volume.", "known_error": "They weren't checked against measurements. They leave out anharmonicity, expansion, the glass transition and the configurational entropy.", "heat_capacity_j_per_g_k": {"100 K": 0.169, "150 K": 0.186, "200 K": 0.192, "250 K": 0.195, "300 K": 0.197, "400 K": 0.199, "500 K": 0.199, "600 K": 0.2}, "vibrational_entropy_at_300_k_j_per_k_and_mole_of_atoms": 50.0, "zero_point_energy_mev_per_atom": 17.2}, "vibrations": {"method": "Our sums over the same harmonic r²SCAN+rVV10 modes and Allen–Feldman diffusivities of our DFT code, with the cells pooled. A participation ratio is 1 where all atoms share a mode's energy equally.", "known_error": "They weren't checked against measurements. In four cells of various glasses, VASP's wavenumbers agreed within about 5 cm⁻¹ (root mean square). So small a cell describes the lowest band poorly, and overstates a localised mode's participation ratio.", "columns": ["per cent of the modes", "their mean diffusivity in mm²/s", "per cent of the conductivity at 300 K", "their mean participation ratio at Γ"], "by_wavenumber_per_cm": {"0 to 20": [3.4, 0.589, 14.5, 0.43], "20 to 40": [12.9, 0.286, 26.7, 0.52], "40 to 60": [17.3, 0.199, 24.7, 0.52], "60 to 80": [15.2, 0.147, 16.0, 0.45], "80 to 100": [8.8, 0.085, 5.4, 0.27], "100 to 120": [6.1, 0.057, 2.5, 0.17], "120 to 140": [10.5, 0.054, 4.0, 0.24], "140 to 160": [16.2, 0.041, 4.6, 0.28], "160 to 180": [9.5, 0.026, 1.7, 0.19], "180 to 200": [0.1, 0.0, 0.0, 0.03]}}, "notes_on_the_results": {"remarks": ["6 of the 6 melts showed Bragg peaks at first, and ended amorphous only when cooled again, faster."]}, "run_times": ["r²SCAN+rVV10 relaxation, perturbation theory with a field and Allen–Feldman sums in our DFT code (100 atoms): 3,329 s on 16 vCPUs (AMD EPYC).", "r²SCAN+rVV10 relaxation, perturbation theory and Allen–Feldman sums in our DFT code, 6 runs (100 atoms): 2,771 to 3,565 s each on 16 vCPUs (AMD EPYC)."]}